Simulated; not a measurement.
{"formula": "Rh5Zn", "space_group": "C2/m", "property": "optical response and colour of a metal", "method": {"name": "r²SCAN", "program": "dft", "known_error": "In our tests on 21 metals, its reflectance near 633 nm missed the measured one by 4 percentage points in the median, but by 19 to 28 in copper, TiN and AuAl₂, and in an earlier test by 38 in VN."}, "notes": ["The spectrum is that of independent particles, without local fields or spin–orbit coupling. The free electrons' damping isn't calculated, but taken as 0.1 eV. The transitions between bands are smeared by 0.1 eV, and their lifetimes, which would smooth peaks and dips, are left out.", "A reflectance is a flat surface's at normal incidence, and the colour is that of its mirror reflection in daylight. They and ε are means over polarisations. The film is free-standing and has that mean ε, and the sunlight is AM1.5G. The sphere is far smaller than the wavelength, and a value for a range is a mean over photon energy.", "The lowest plasmon is taken as the first energy at which ε₁ rises through zero with an ε₂ under 2, or under 5 if that zero is sharp. The strongest peak of energy loss can lie far higher. Over 8 eV ε₁ often grazes zero, so the plasmon can be many eV wide, and another zero could have counted. Its energy hasn't been tested against measurement."], "values": {"unscreened_plasma_energy_of_free_electrons_eV": 4.7, "least_unscreened_plasma_energy_over_polarisations_eV": 4.17, "polarisation_of_plasmon_and_onset": "in the direction in which the crystal conducts best", "lowest_plasmon_eV": 23.58, "interband_onset_eV": null, "reflectance_percent": {"450 nm": 68, "550 nm": 75, "633 nm": 78, "650 nm": 79}, "permittivity_at_633_nm": {"ε1": -26, "ε2": 25}, "interband_ε2": {"0.5 eV": 228, "0.75 eV": 138, "1 eV": 93, "1.25 eV": 60, "1.5 eV": 45, "2 eV": 24, "3 eV": 17, "5 eV": 5.3}, "plasmonic_quality_−ε1/ε2_at_633_nm": 1.0, "colour_CIELAB": {"L*": 89, "a*": 1, "b*": 5, "C*": 5}, "sunlight_absorbed_by_an_opaque_piece_percent": 21, "daylight_through_a_10_nm_film_percent": 15, "width_of_hyperbolic_range_eV": 0.0, "absorption_of_a_small_sphere_in_water_um2_per_um3": {"400 to 700 nm": 9.5, "700 to 1350 nm": 1.7}, "mean_interband_ε2_from_800_to_2500_nm": 103}, "structure": {"cell": {"a": 4.66, "b": 8.038, "c": 4.652, "beta": 109.76}, "sites": [["Rh", "2a", 0, 0, 0], ["Rh", "4g", 0, 0.3348, 0], ["Rh", "4h", 0, 0.1679, 0.5], ["Zn", "2d", 0, 0.5, 0.5]], "relaxed_in": "r²SCAN", "starting_structure": "a calculated one from the Alexandria database"}, "ground_state": {"method": "r²SCAN", "program": "dft", "energy_above_hull_meV_per_atom": 47, "magnetic_order": "none"}, "notes_on_the_results": {"notes": ["The free electrons' plasma energy is 4.70 eV (5.3 at 44° from a, 4.5 at 24° from c and 4.2 along b). The plasmon is given for light polarised in the direction in which the crystal conducts best. That polarisation's ε₁ first rises through zero at 8.73 eV, but with an ε₂ of 2.3 that is too damped to count as a plasmon. With such a loss a zero counts only if its width is under a fifth of its energy, and this one's width is 5.11 eV. The lowest zero that is sharp, or has little loss, is the plasmon at 23.58 eV.", "For light polarised in the direction in which the crystal conducts best, the ε₂ of the transitions between bands is already over 1 at 0.3 eV, the lowest energy that is looked at, so no onset is given. A clear window, in which it stays under 1 just above the plasmon, is looked for only where the plasmon lies under 5 eV.", "The absorption of a small sphere of it in water has no strong, clear peak between 0.5 and 5 eV, but rises to 94 μm² per μm³ by 5 eV. The sphere's plasmon needs ε₁ near −3.5 and a small ε₂."]}, "run_times": {"this_property": ["r²SCAN single point with independent-particle optics (6 atoms, 768 k-points, 102 bands, k·p interpolation between the k-points): 2.4 min on 4 vCPUs (AMD EPYC)."]}}